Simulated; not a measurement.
{"formula": "YRh3Si2", "space_group": "Imma", "property": "Bader charges", "method": {"name": "r²SCAN, with Bader's analysis of the density", "program": "our DFT code", "known_error": "In our tests on over 100 crystals, our DFT code's and VASP's mean charges of an element differed by 0.01 e in the median, and by about 0.3 e at most, in perchlorates, where our DFT code's match a calculation with all the electrons."}, "notes": ["Sites are numbered by element in the order of the structure's list, and are given only where an element's atoms differ by 0.05 e or more.", "A Bader charge is not an oxidation state: in a salt it's usually smaller, and in an alloy it also counts how the atoms share the space.", "Our own script averages the atoms' charges, and gives any maximum of the density on a bond between two like atoms of a non-metal or metalloid to those atoms.", "Electrons between the atoms, as in an electride, count as an atom's unless the density has a maximum there."], "caution": "The crystal's structure or ground state is in some doubt; see the notes after the results.", "structure": {"cell": {"a": 7.134, "b": 9.572, "c": 5.522}, "sites": [["Y", "4e", 0, 0.25, 0.7081], ["Rh", "4c", 0.25, 0.25, 0.25], ["Rh", "8f", 0.2849, 0, 0], ["Si", "8h", 0, 0.078, 0.1954]], "relaxed_in": "r²SCAN", "starting_structure": "a calculated one from the Materials Project"}, "values": {"mean_charges_e": {"Y": 1.81, "Rh": -0.99, "Si": 0.57}, "charges_of_unlike_sites_e": {"Rh1": -0.92, "Rh2": -1.02}, "mean_basin_volumes_Å3": {"Y": 15.1, "Rh": 18.7, "Si": 11.6}}, "ground_state": {"method": "r²SCAN", "program": "our DFT code", "energy_above_hull_meV_per_atom": 0, "magnetic_order": "none"}, "notes_on_the_results": {"notes": ["The remaining notes are on the crystal's structure and ground state.", "Learned potentials relaxed some other structures of this formula and put them higher, and DFT didn't calculate them, so one may still be lower."]}, "run_times": {"this_property": ["Our DFT code, r²SCAN single point with Bader charges (12 atoms, 576 k-points): 11 s on 16 vCPUs (AMD EPYC)."]}}